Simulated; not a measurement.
{"step": "SiHCl3* → SiHCl2* + Cl*", "covered_by": "Si*, 20 in the cell, or 12.6 a nm²", "face": "MnP-type RhSi(011)", "about": "Part of a network of reactions for the thermal atomic layer deposition of RhSi on itself. The slab was cut from the crystal at rev-vdW-DF2's lattice (a = 5.570, b = 3.107, c = 6.393 Å), and is 7.0 Å thick, with its lowest 50% of atoms held and Si outermost. In rev-vdW-DF2 it had the lowest surface energy of 38 endings of 9 low-index faces that aren't polar, each in its smallest cell, at chemical potentials midway between those of the film's equilibria with its two neighbouring solids. In rev-vdW-DF2's tests of this slab with Cl, CO and an adatom, a finer k-mesh than the energies' moved an energy of adsorption by up to 0.02 eV (1.2%), and more held layers by 0.05 eV (3.8%), where the percentages are of those energies' mean size. The film is taken to be this form of the crystal, though it may grow in another, or be amorphous.", "method": "Plane-wave PAW DFT in our DFT code. rev-vdW-DF2 made the structures and vibrations, from starts that learned potentials proposed, and r²SCAN+rVV10, optB88-vdW and RPBE are single points on those structures. optB88-vdW is close kin to rev-vdW-DF2, so their agreement shows little. RPBE has no dispersion, so it binds large fragments too weakly, to the slab and to each other. A star marks what is adsorbed. Energies are electronic, with no zero-point energy unless they say so. PET-MAD ran with D3 dispersion. The slab is Rh48Si48, with its lowest 48 atoms held, in a cell of 1.58 nm² by 27.5 Å, with a dipole correction. Its k-mesh is 2×2 shifted for structures and 2×2 shifted for energies, which are extrapolated from a Gaussian smearing of 0.2 eV. Each energy had a search for lower electronic states. rev-vdW-DF2's also tested for a magnet, and the other methods have spin only where it found one. In a bond or a structure the slab's atoms are marked (s) and the layer's (l), and z is from the slab's highest atom under the layer alone. Atoms count as bonded within 1.22 times the sum of their covalent radii plus 0.1 Å, and hollows of different stacking aren't told apart. Wavenumbers are with the slab held still, so by the reduced mass the stretch of a bond to one of its atoms is too low, by up to about half where that atom is much the lighter. The layer is held still too, so the stretch of a heavy atom's bond to one of its light atoms can be several times too low. The layer serves as the surface. Its atoms stay near their places in the lowest arrangement found in which all touch the slab, and none of the slab's moves by over about 1.8 Å. Each energy is taken against that layer alone. Whatever the equation names is added to the whole layer. Whether such a layer would form, or last at a process's temperature, isn't tested here. Each reactant and product is at its lowest found, in a cell of its own with the whole layer. But SiHCl3* was sought by landing the free molecule, so a lower form may lie behind a barrier. A path may pass through such a form, and the values still count from the given one.", "the_layer_alone_in_rev-vdW-DF2": {"copies_by_their_bonds": {"Si to 2 Rh and 1 Si": 8, "Si to 1 Rh and 1 Si": 7, "Si to 1 Si": 3, "Si to 2 Rh": 1, "Si to 1 Rh and 2 Si": 1}, "contacts_of_bonding_length_between_copies": {"Si–Si": 27}}, "search": "The learned potential PET-MAD began 18 scans and 40 guesses with the bonds half made, and refined the lowest. DFT tried 2 of its lowest paths, and a lower one may exist. Moves between sites are taken to be faster than the step.", "known_errors": ["Against 15 barriers of small molecules on Ru, Rh, Ir and NiAl, derived from measurements (three are those of functionals that match molecular beams, one of them RPBE), the mean absolute error was 0.41 eV (46% of the mean size) in rev-vdW-DF2, 0.50 (55%) in r²SCAN+rVV10, 0.35 (39%) in optB88-vdW and 0.16 (18%) in RPBE. On average rev-vdW-DF2 put the 7 from the gas 0.56 eV (77%) too low, the 5 splittings on the surface 0.29 eV (31%) too low and the 3 recombinations 0.28 eV (22%) too high. In rev-vdW-DF2, 29 differences between them of over 0.2 eV (0.87 on average) were 58% off, and 86% had the right sign. So rev-vdW-DF2 missed our pass mark (0.2 eV and 25%, with differences under 50% off and 85% right in sign). RPBE met it. Trends between faces are barely tested. No measured case had a halogen, a precursor or a large ligand, or was on Mo or a silicide.", "That check is of clean faces. Among spectators only two values were checked, water's binding among O on Ru and CO's barrier to burning among O on Rh (with 0.44 of a layer, against the measured 0.5), and the mean absolute error was 0.18 eV (20% of the mean size) in rev-vdW-DF2, 0.33 (37%) in r²SCAN+rVV10, 0.18 (21%) in optB88-vdW and 0.27 (30%) in RPBE. These are too few for a pass.", "A lower arrangement may exist. A fragment that is no step's reactant has seldom had such a start.", "Of 161 random states and tops on covered faces, a search twice as long from another seed found one lower by over 0.1 eV for 29 (18%), by 1.12 eV at most, and only a higher one for 25. It found one for 1 of the 2 that had none.", "In 14 random cases with no spin in the narrower cells, VASP's r²SCAN+rVV10 gave the saddles' heights over their two ends within 0.008 eV of this program's on average (1.0% of their mean size), and 0.04 eV at worst."], "outcome": "The top is a saddle that was converged on DFT's forces, with a negative curvature along its mode. DFT relaxations from its two sides gave the structures before and after it. Those could stop at 0.05 eV/Å, so either may be a shelf and no true minimum. The saddle's mode hardly changes the reacting Si–Cl distance, so it's mainly another motion, such as a turn, a slide or an approach to the slab.", "top_above_the_reactants_eV": {"covered": {"rev-vdW-DF2": 0.42, "r²SCAN+rVV10": 0.48, "optB88-vdW": 0.41, "RPBE": 0.76, "range": "0.35 eV, 68% of their mean size (0.07 eV without RPBE)"}}, "top_above_the_free_molecule_eV": {"covered": {"rev-vdW-DF2": -0.03, "r²SCAN+rVV10": 0.04, "optB88-vdW": -0.13, "RPBE": 1.0, "range": "1.13 eV, 377% of their mean size (0.17 eV without RPBE)", "signs": "differ"}}, "top_above_the_products_eV": {"covered": {"rev-vdW-DF2": 1.24, "r²SCAN+rVV10": 1.34, "optB88-vdW": 1.32, "RPBE": 1.5, "range": "0.26 eV, 19% of their mean size (0.10 eV without RPBE)"}}, "reaction_energy_eV": {"covered": {"rev-vdW-DF2": -0.82, "r²SCAN+rVV10": -0.86, "optB88-vdW": -0.91, "RPBE": -0.74, "range": "0.17 eV, 20% of their mean size (0.09 eV without RPBE)", "signs": "agree"}, "clean": {"rev-vdW-DF2": -1.49, "r²SCAN+rVV10": -1.59, "optB88-vdW": -1.37, "RPBE": -1.2}}, "rates": {"about": "By transition-state theory, at kT/h over the highest in free energy of the top and the two sides, with no tunnelling, diffusion or count of equivalent paths. Where two fragments meet, a constant is per site, and is to be multiplied by both coverages. The adsorbate's atoms vibrate harmonically on a rigid slab, with imaginary modes and those under 50 cm⁻¹ raised to that, which understates the entropy of what is loosely bound. They leave out the layer's own vibrations and the entropy of its arrangements.", "°C": [200, 300, 400], "forward": {"rev-vdW-DF2_zero_point_change_to_the_top_eV": -0.02, "rev-vdW-DF2_prefactor_over_the_top_at_300_°C_per_s": "1.5e+12", "log10_rate_constant_per_s": {"rev-vdW-DF2": [7.9, 8.7, 9.2], "r²SCAN+rVV10": [7.2, 8.1, 8.7], "optB88-vdW": [8.0, 8.7, 9.3], "RPBE": [4.3, 5.7, 6.7], "range": [3.7, 3.0, 2.6], "range_without_RPBE": [0.8, 0.6, 0.6]}}, "backward": {"rev-vdW-DF2_zero_point_change_to_the_top_eV": 0.0, "rev-vdW-DF2_prefactor_over_the_top_at_300_°C_per_s": "2.7e+12", "log10_rate_constant_per_s": {"rev-vdW-DF2": [-0.7, 1.6, 3.2], "r²SCAN+rVV10": [-1.9, 0.6, 2.4], "optB88-vdW": [-1.6, 0.9, 2.6], "RPBE": [-3.5, -0.7, 1.3], "range": [2.8, 2.3, 1.9], "range_without_RPBE": [1.2, 1.0, 0.8]}}, "from_the_gas": {"about": "Of an ideal gas that is trapped at every collision, and then either leaves or takes this step, on 15 sites a nm².", "collisions_per_site_and_s_at_10_Pa": [6900.0, 6300.0, 5800.0], "log10_chance_per_collision": {"rev-vdW-DF2": [-3.8, -3.7, -3.5], "r²SCAN+rVV10": [-4.5, -4.2, -4.0], "optB88-vdW": [-2.7, -2.7, -2.8], "RPBE": [-14.7, -12.7, -11.2], "range": [12.0, 10.0, 8.4], "range_without_RPBE": [1.8, 1.5, 1.2]}}}, "in_rev-vdW-DF2": {"apart": {"SiHCl3*": "no bond to the slab", "Cl*": "Cl to 1 Si", "SiHCl2*": "Si to 1 Si"}, "along_the_path": {"before": {"eV_against_the_top_on_the_structures_mesh": 0.0, "parting_Si2–Cl5_Å": 2.19, "bonded": "Si to 1 Si"}, "top": {"eV_against_the_top_on_the_structures_mesh": 0.0, "parting_Si2–Cl5_Å": 2.21, "bonded": "Si to 1 Si"}, "after": {"eV_against_the_top_on_the_structures_mesh": -0.89, "parting_Si2–Cl5_Å": 3.34, "bonded": "Si to 1 Si; Cl to 1 Si"}}, "at_the_top": {"bonds_to_the_slab_Å": {"Si2–Si(l)": [2.51]}, "own_bonds_Å": {"Cl1–Si2": 2.16, "Si2–H3": 1.48, "Si2–Cl4": 2.15, "Si2–Cl5": 2.21}, "bader_charge_e": -0.49, "bader_charges_e": {"Cl1": -0.73, "Si2": 2.33, "H3": -0.62, "Cl4": -0.75, "Cl5": -0.73}, "work_function_eV": {"the_layer_alone": 4.66, "with_it": 5.21}, "wavenumbers_cm-1": "28i 32 47 50 74 93 123 126 194 326 412 440 809 893 2161", "structure_Å": "Cl1 0.00 0.00 4.71; Si2 -0.75 1.95 4.17; H3 -0.79 2.42 5.58; Cl4 -2.87 2.00 3.86; Cl5 0.36 3.76 3.56; Si(l) -0.42 1.24 1.79"}}, "notes": ["SiHCl3* is bound differently on the clean face (H to 1 Rh), so the two faces' values are of unlike states.", "SiHCl3* is taken as it lands from the gas, with no full bond from its Si to the slab. A form with one may be much lower, and may be the one in which it lands on another face.", "The clean face's top is no saddle.", "The two faces' tops are bound in unlike ways, so their difference includes a change of path.", "In RPBE the reactant lies above the free molecule at this structure, so barriers and rates from that state mean little there."], "doubts": ["Some of these results are doubtful; see the notes after them."], "notes_on_the_results": {"doubts": ["Cl* moves an atom of the slab or the layer by 0.78 Å, so it doesn't simply lie on the face as that was cut.", "In rev-vdW-DF2 4 of 5 starts of SiHCl2* on the clean face didn't stay as they were. The lowest of those became SiHCl* + Cl*, 0.38 eV below the given state, which may be short-lived."]}, "run_times": ["a search for a fragment's layers with the learned potential PET-MAD (132 atoms): 6,828 s on 16 vCPUs (AMD EPYC).", "anneals by molecular dynamics, and relaxations with a learned potential, and not DFT (116 atoms): 104 s on one shared H100.", "relaxations with a learned potential, and not DFT (116 atoms): 1 s on one shared H100.", "rev-vdW-DF2 relaxation of a slab in our DFT code, 4 runs (116 atoms): 104 to 206 s each on 16 vCPUs (AMD EPYC).", "rev-vdW-DF2 single point on a slab in our DFT code, with a search for lower electronic states, 4 runs (116 to 121 atoms): 54 to 609 s each on 16 vCPUs (AMD EPYC, Intel Xeon).", "a search for a fragment's poses with the learned potential PET-MAD (121 atoms): 467 s on 16 vCPUs (AMD EPYC).", "a search for a step's saddles with the learned potential PET-MAD (121 atoms): 4,314 s on 16 vCPUs (Intel Xeon).", "rev-vdW-DF2 search for a saddle and its ends in our DFT code, with the learned potential PET-MAD choosing the steps (121 atoms): 1,298 s on 16 vCPUs (Intel Xeon).", "r²SCAN+rVV10 single point on a slab in our DFT code, with a search for lower electronic states, 2 runs (116 to 121 atoms): 153 to 263 s each on 16 vCPUs (AMD EPYC, Intel Xeon).", "optB88-vdW single point on a slab in our DFT code, with a search for lower electronic states, 2 runs (116 to 121 atoms): 109 to 158 s each on 16 vCPUs (Intel Xeon).", "RPBE single point on a slab in our DFT code, with a search for lower electronic states, 2 runs (116 to 121 atoms): 56 to 101 s each on 16 vCPUs (Intel Xeon).", "rev-vdW-DF2 force constants of an adsorbate by finite differences in our DFT code (121 atoms): 1,145 s on 16 vCPUs (Intel Xeon)."]}